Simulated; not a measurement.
{"step": "CH3CH* → CH2CH* + H*", "face": "δ-Ni₂Si(100)", "about": "Part of a network of reactions for the thermal atomic layer deposition of Ni2Si on itself. The slab was cut from the crystal at rev-vdW-DF2's lattice (a = 5.016, b = 3.715, c = 7.040 Å), and is 6.9 Å thick, with its lowest 44% of atoms held and Ni outermost. In rev-vdW-DF2 it had the lowest surface energy, by only 1 to 3%, of 57 endings of 9 low-index faces that aren't polar, each in its smallest cell, at chemical potentials midway between those of the film's equilibria with its two neighbouring solids. In rev-vdW-DF2's tests of this slab with Cl, CO and an adatom, a finer k-mesh than the energies' moved an energy of adsorption by up to 0.007 eV (0.5%), a wider cell (where the site was the same) by 0.009 eV (0.7%), and more held layers by 0.07 eV (5.0%), where the percentages are of those energies' mean size. The film is taken to be this form of the crystal, though it may grow in another, or be amorphous.", "method": "Plane-wave PAW DFT in our DFT code. rev-vdW-DF2 made the structures and vibrations, from starts that learned potentials proposed, and r²SCAN+rVV10, optB88-vdW and RPBE are single points on those structures. optB88-vdW is close kin to rev-vdW-DF2, so their agreement shows little, and RPBE has no dispersion, so it binds large fragments too weakly. A star marks what is adsorbed. Each fragment is alone in its cell on a clean face, where a film that grows is crowded and rough. Energies are electronic, with no zero-point energy unless they say so. The slab is Ni48Si24, with its lowest 32 atoms held, in a cell of 1.05 nm² by 22.5 Å, with a dipole correction. Its k-mesh is 2×2 shifted for structures and 3×3 for energies, which are extrapolated from a Gaussian smearing of 0.2 eV. Each energy had a search for lower electronic states. rev-vdW-DF2's also tested for a magnet, and the other methods have spin only where it found one. Wavenumbers are with the slab held still, so by the reduced mass the stretch of a bond to one of its atoms is too low, by up to about half where that atom is much the lighter. Reactants and products are each at their lowest found, and apart, from runs that aren't among those timed here. Atoms count as bonded within 1.22 times the sum of their covalent radii plus 0.1 Å, and hollows of different stacking aren't told apart.", "search": "The learned potential PET-MAD began 18 scans and 40 guesses with the bonds half made, and refined the lowest, which it also tried at 24 other places. Another learned potential climbed from 32 copies of the lowest tops. DFT tried 3 of the lowest paths, and a lower one may exist. Moves between sites and conformers are taken to be faster than the step. One calculator jumped between all these structures, which is the likely cause of any warning on its trajectory's energy.", "known_errors": ["Against 15 barriers of small molecules on Ru, Rh, Ir and NiAl, derived from measurements (three are those of functionals that match molecular beams, one of them RPBE), the mean absolute error was 0.41 eV (46% of the mean size) in rev-vdW-DF2, 0.50 (55%) in r²SCAN+rVV10, 0.35 (39%) in optB88-vdW and 0.16 (18%) in RPBE. On average rev-vdW-DF2 put the 7 from the gas 0.56 eV (77%) too low, the 5 splittings on the surface 0.29 eV (31%) too low and the 3 recombinations 0.28 eV (22%) too high. In rev-vdW-DF2, 29 differences between them of over 0.2 eV (0.87 on average) were 58% off, and 86% had the right sign. So rev-vdW-DF2 missed our pass mark (0.2 eV and 25%, with differences under 50% off and 85% right in sign). RPBE met it. Trends between faces are barely tested. No measured case had a halogen, a precursor or a large ligand, or was on Mo or a silicide.", "A random 162 steps were searched again on PET-MAD alone, about three times as hard and from another seed. In rev-vdW-DF2 its top was over 0.1 eV lower (about 14% of a typical barrier) in 24, and that much higher in 11. Only 10 of the lower ones were converged saddles that lead to the products, and those were at most 0.5 eV lower.", "As a test of the program alone, VASP made r²SCAN+rVV10 single points on the same structures for 1099 steps of smaller fragments without spin. Its barriers differed from our DFT code's by a mean 0.004 eV (0.6% of their mean size), and by at most 0.03."], "outcome": "The top is a saddle that was converged on DFT's forces, with a negative curvature along its mode. DFT relaxations from its two sides gave the structures before and after it. Those could stop at 0.05 eV/Å, so either may be a shelf and no true minimum.", "top_above_the_reactants_eV": {"rev-vdW-DF2": 0.31, "r²SCAN+rVV10": 0.21, "optB88-vdW": 0.43, "RPBE": 0.42, "range": "0.22 eV, 64% of their mean size (0.22 eV without RPBE)"}, "reaction_energy_eV": {"rev-vdW-DF2": -0.03, "r²SCAN+rVV10": -0.12, "optB88-vdW": 0.06, "RPBE": 0.05, "range": "0.18 eV, of values near zero (0.18 eV without RPBE)", "signs": "differ"}, "rates": {"about": "By transition-state theory, at kT/h over the highest in free energy of the top and the two sides, with no tunnelling, diffusion or count of equivalent paths. Where two fragments meet, a constant is per site, and is to be multiplied by both coverages. The adsorbate's atoms vibrate harmonically on a rigid slab, with imaginary modes and those under 50 cm⁻¹ raised to that, which understates the entropy of what is loosely bound.", "°C": [200, 300, 400], "forward": {"rev-vdW-DF2_zero_point_change_to_the_top_eV": -0.12, "rev-vdW-DF2_prefactor_over_the_top_at_300_°C_per_s": "3.0e+12", "log10_rate_constant_per_s": {"rev-vdW-DF2": [10.3, 10.7, 11.0], "r²SCAN+rVV10": [11.5, 11.7, 11.8], "optB88-vdW": [9.1, 9.7, 10.1], "RPBE": [9.2, 9.8, 10.2], "range": [2.4, 2.0, 1.7], "range_without_RPBE": [2.4, 2.0, 1.7]}}, "backward": {"rev-vdW-DF2_zero_point_change_to_the_top_eV": 0.01, "rev-vdW-DF2_prefactor_over_the_top_at_300_°C_per_s": "5.9e+12", "log10_rate_constant_per_s": {"rev-vdW-DF2": [9.0, 9.7, 10.2], "r²SCAN+rVV10": [9.2, 9.9, 10.3], "optB88-vdW": [8.7, 9.5, 10.0], "RPBE": [8.7, 9.4, 9.9], "range": [0.5, 0.5, 0.4], "range_without_RPBE": [0.5, 0.4, 0.3]}}}, "in_rev-vdW-DF2": {"apart": {"CH3CH*": "C to 1 Ni and 1 Si", "CH2CH*": "C to 1 Ni and 1 Si; C to 1 Ni", "H*": "H to 2 Ni"}, "along_the_path": {"before": {"eV_against_the_top_on_the_structures_mesh": -0.24, "parting_C3–H4_Å": 1.18, "bonded": "C to 1 Ni and 1 Si; C to 1 Ni; H to 1 Ni"}, "top": {"eV_against_the_top_on_the_structures_mesh": 0.0, "parting_C3–H4_Å": 1.66, "bonded": "C to 1 Ni and 1 Si; C to 1 Ni; H to 1 Ni"}, "after": {"eV_against_the_top_on_the_structures_mesh": -0.47, "parting_C3–H4_Å": 2.74, "bonded": "C to 1 Ni and 1 Si; C to 1 Ni; H to 2 Ni"}}, "at_the_top": {"bonds_to_the_slab_Å": {"C1–Si(s)": [1.87], "C1–Ni(s)": [2.04], "C3–Ni(s)": [2.07], "H4–Ni(s)": [1.51]}, "own_bonds_Å": {"C1–H2": 1.1, "C1–C3": 1.43, "C3–H5": 1.09, "C3–H6": 1.1}, "bader_charge_e": -0.8, "bader_charges_e": {"C1": -0.8, "H2": 0.04, "C3": -0.08, "H4": -0.06, "H5": 0.05, "H6": 0.05}, "work_function_eV": {"clean": 4.95, "with_it": 4.55}, "d_band_centre_of_the_bonded_atoms_when_clean_eV": -1.33, "largest_move_of_a_slab_atom_Å": 0.22, "wavenumbers_cm-1": "754i 122 230 318 409 482 543 777 906 1003 1060 1178 1250 1422 1847 2987 3014 3071", "structure_Å": "C1 0.00 0.00 1.14; H2 0.59 -0.84 1.52; C3 0.02 1.20 1.91; H4 1.11 2.32 1.37; H5 0.50 1.16 2.89; H6 -0.83 1.89 1.86; Si(s) -0.69 -0.24 -0.58; Ni(s) 1.05 1.44 0.14"}}, "run_times": ["a search for a fragment's poses with the learned potential PET-MAD (78 atoms): 265 s on 16 vCPUs (Intel Xeon).", "a search for a step's saddles with the learned potential PET-MAD (78 atoms): 1,058 s on 16 vCPUs (AMD EPYC).", "rev-vdW-DF2 search for a saddle and its ends in our DFT code, with the learned potential PET-MAD choosing the steps (78 atoms): 863 s on 16 vCPUs (Intel Xeon).", "rev-vdW-DF2 relaxation of a slab in our DFT code (72 atoms): 23 s on 16 vCPUs (AMD EPYC).", "rev-vdW-DF2 single point on a slab in our DFT code, with a search for lower electronic states, 3 runs (72 to 78 atoms): 21 to 603 s each on 16 vCPUs (AMD EPYC, Intel Xeon).", "r²SCAN+rVV10 single point on a slab in our DFT code, with a search for lower electronic states, 2 runs (72 to 78 atoms): 89 to 134 s each on 16 vCPUs (AMD EPYC).", "optB88-vdW single point on a slab in our DFT code, with a search for lower electronic states, 2 runs (72 to 78 atoms): 32 to 34 s each on 16 vCPUs (AMD EPYC).", "RPBE single point on a slab in our DFT code, with a search for lower electronic states, 2 runs (72 to 78 atoms): 26 to 36 s each on 16 vCPUs (AMD EPYC).", "searches for saddles and their ends with a learned potential, and not DFT (78 atoms): 5 s on one shared H100.", "rev-vdW-DF2 force constants of an adsorbate by finite differences in our DFT code (78 atoms): 1,262 s on 16 vCPUs (Intel Xeon)."]}